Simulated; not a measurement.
{"material": "amorphous SiO₂/largely crystalline HfO₂ with an oxide layer of 50% Ca and 50% Sr", "family": "dipole layers between amorphous silica and largely crystalline hafnia", "design": {"dopant": "Sr", "codopant": "Ca", "share": 50}, "added_cations_1e14_per_cm2": {"Ca": 3.63, "Sr": 3.63}, "method": "Learned potentials made this structure. NEP89 quenched the two films, and PET-MAD relaxed them, and then, with every mass set to 25 u, melted the middle of the stack at 5000 K, held it at 3200 K for 4.5 ps, cooled it to 1400 K in 9 ps and then to 100 K, and relaxed it. r²SCAN at 500 eV (PAW, Γ point, dipole correction) then relaxed it for up to 12 steps, towards 0.12 eV/Å. Atoms tagged 0 stayed where the potentials put them, and those tagged 2 moved as one body. The undoped stacks' and crystalline oxides' values were calculated beforehand in the DFT code, with the same PAW files. A threshold shift is the vacuum step of a blank, which is the same stack with a layer of HfO₂, less this stack's.", "check_against_measurements": "This method missed its check: for six elements, differences between mean shifts were 0.32 V off, where 0.25 was allowed and predicting no change gives 0.44. That supports a large change's direction, and not its size. The other quantities are unchecked. No measured shift was compared for Ca. Measured with Sr alone, in other stacks: the most negative of five caps of unknown dose (Kirsch et al., Applied Physics Letters, 2008), whose shifts were 0.25 to 0.6 V in size (Sivasubramani et al., VLSI Symposium 2007).", "limits": "There is no silicon channel, gate metal or fixed charge, and the layer was put at the interface by hand. The potentials have no explicit long-range electrostatics. PET-MAD's energies favour large dipoles more than r²SCAN's do, so it probably exaggerates differences between layers. The slab's free faces can set its gap. The melt's height is fixed by an assumed volume for each oxide, which the added thickness mostly repeats.", "note": "This is one small glass. Its step scatters from glass to glass by 0.6 to 1.2 V, depending on the layer, so only the mean of many is a prediction. A state's shares are as the DFT code divides it among the atoms, and another division would give other shares.", "zero_of_the_shifts": "The blank only adds HfO₂ to HfO₂, which should shift nothing, yet its vacuum step lies 0.26 ± 0.05 V from that of the stack with no layer, for an unknown cause. So the zero of these shifts is unsure by about that much, and those from the blank were mostly more negative than the measured ones.", "threshold_shift_of_all_cells_V": {"mean": -1.178, "standard_error": 0.075, "cells": 127, "mean_from_the_stack_with_no_layer": -0.917}, "r2SCAN": {"vacuum_step_hafnia_less_silica_eV": 0.499, "slab_gap_eV": 3.447, "highest_filled_state_shares": {"Si": 0.0, "O": 0.93, "Hf": 0.07, "Sr": 0.0, "Ca": 0.0}, "lowest_empty_state_shares": {"Si": 0.18, "O": 0.69, "Hf": 0.02, "Sr": 0.06, "Ca": 0.07}, "threshold_shift_V": -2.9, "largest_force_left_eV_per_angstrom": 0.091, "dopants": {"Ca": {"effective_coordination_number": 5.31, "oxygen_bond_angstrom": 2.363, "share_of_its_oxygens_on_Si": 0.76, "share_of_its_oxygens_on_Hf": 0.29}, "Sr": {"effective_coordination_number": 5.1, "oxygen_bond_angstrom": 2.526, "share_of_its_oxygens_on_Si": 0.73, "share_of_its_oxygens_on_Hf": 0.4}}, "Si_O_Si_bridges": 39, "oxygens_on_one_Si": 18, "O_O_bonds": 0}, "structure_from_the_learned_potentials": {"cell_angstrom": [10.5, 10.5, 29.0], "elements": "Si O O O O O Si Si Si O O Si O O O O Si O Si O O Si Si O O O Si O O Si O O Si Si O Si O Si O O Si Si Si O O O O O Si O O O O O O O O O Si O O O Si O Si O Si O O O Si O Hf Hf Hf O O O O O O O O O O O O Hf Hf Hf O O Hf Hf Hf O Hf Hf O Hf Hf O O O O O Hf O O O Hf Hf O Hf O O O Hf O Hf O O O O O O O O Hf O O O O O O Hf Hf Hf O Hf O O O O Sr O Ca O O Ca O O O Sr O Sr Sr Ca Ca O", "tags": "1110001011101001010110000001010001111000110010010101001010110110100101012222112221122111111211222121212111221111211122122111122222122121222111221111111111111111", "positions_angstrom": [[8.919, 6.929, 11.111], [8.99, 5.535, 10.029], [4.085, 9.301, 11.931], [1.648, 9.165, 5.734], [3.771, 7.743, 5.357], [7.476, 1.032, 5.998], [8.482, 7.124, 16.211], [8.667, 5.42, 8.411], [7.091, 2.967, 12.673], [3.093, 9.053, 15.486], [6.182, 2.142, 13.703], [5.131, 8.196, 6.144], [5.752, 0.879, 10.505], [7.151, 5.95, 8.291], [3.136, 3.356, 7.3], [9.658, 8.269, 10.555], [9.757, 3.975, 6.388], [6.222, 3.28, 11.184], [4.71, 3.02, 7.272], [3.646, 2.549, 10.967], [2.019, 4.2, 9.546], [0.182, 9.459, 6.35], [2.316, 7.725, 6.053], [6.136, 0.165, 8.02], [9.752, 8.157, 6.013], [8.655, 4.036, 7.577], [6.038, 0.501, 6.46], [1.633, 9.213, 10.765], [9.465, 2.635, 5.583], [2.558, 3.802, 11.07], [4.958, 1.707, 6.334], [1.26, 6.576, 5.634], [10.224, 6.617, 6.198], [3.182, 9.099, 10.589], [4.004, 5.173, 14.077], [5.145, 2.353, 10.384], [8.553, 8.16, 14.995], [5.891, 5.716, 7.302], [1.317, 1.88, 8.601], [0.708, 3.971, 7.105], [5.439, 10.192, 9.428], [3.572, 6.12, 12.841], [0.189, 0.71, 8.76], [9.818, 6.382, 7.77], [6.428, 9.096, 13.041], [0.458, 9.828, 7.926], [9.933, 0.17, 5.635], [3.783, 10.119, 9.447], [9.016, 1.282, 6.351], [1.344, 3.405, 12.008], [6.062, 6.858, 6.128], [10.289, 0.363, 10.27], [9.345, 1.273, 7.972], [4.539, 5.926, 8.193], [3.546, 7.581, 10.021], [2.402, 7.455, 7.663], [7.387, 4.503, 13.095], [9.585, 5.311, 5.46], [0.081, 9.5, 11.15], [3.519, 5.072, 11.505], [4.741, 8.423, 7.714], [5.952, 8.867, 10.244], [4.086, 9.013, 16.725], [5.104, 2.772, 8.816], [5.591, 8.483, 11.846], [5.697, 9.625, 5.637], [1.774, 3.389, 8.171], [9.547, 6.4, 12.476], [5.662, 4.224, 6.702], [5.032, 6.941, 12.328], [3.788, 7.325, 8.47], [3.419, 9.789, 18.055], [4.423, 4.583, 23.204], [7.923, 9.836, 23.222], [6.173, 1.919, 22.107], [7.923, 0.804, 21.829], [2.882, 7.367, 19.855], [6.089, 9.864, 19.25], [6.175, 8.541, 23.591], [4.424, 3.33, 21.619], [7.927, 8.585, 21.636], [2.88, 3.343, 17.76], [7.407, 5.911, 15.849], [6.171, 5.73, 23.636], [6.17, 0.485, 23.643], [2.412, 5.696, 16.705], [6.164, 2.481, 20.044], [3.425, 4.17, 15.731], [4.565, 8.577, 19.541], [6.116, 5.966, 17.628], [6.168, 7.365, 19.867], [4.423, 0.803, 21.822], [0.363, 4.718, 16.506], [1.108, 3.029, 19.484], [4.423, 9.837, 23.218], [0.923, 0.804, 21.822], [0.923, 4.585, 23.209], [7.904, 3.353, 19.538], [4.425, 8.583, 21.635], [6.553, 0.57, 17.673], [7.922, 4.583, 23.207], [7.476, 5.003, 18.633], [2.673, 0.487, 23.64], [7.707, 2.277, 17.915], [1.465, 4.005, 15.025], [9.602, 3.187, 16.246], [2.675, 7.173, 22.116], [9.67, 3.291, 23.582], [9.698, 2.457, 19.931], [5.402, 9.922, 16.344], [4.321, 3.213, 19.466], [2.638, 5.747, 18.741], [9.676, 8.544, 23.592], [8.019, 8.543, 19.422], [0.647, 4.752, 18.499], [10.357, 0.339, 15.488], [7.924, 6.059, 21.824], [9.672, 1.922, 22.111], [7.647, 0.93, 15.943], [9.675, 7.174, 22.117], [2.675, 5.732, 23.637], [4.842, 1.73, 17.969], [9.997, 6.491, 16.286], [9.47, 7.472, 19.999], [2.779, 1.834, 19.898], [2.674, 3.292, 23.574], [0.918, 3.331, 21.625], [9.674, 0.486, 23.643], [2.673, 1.92, 22.105], [7.923, 3.331, 21.622], [4.611, 5.172, 18.838], [9.673, 5.732, 23.637], [0.925, 6.056, 21.823], [4.632, 7.647, 17.519], [0.924, 8.582, 21.635], [9.494, 1.165, 17.004], [0.923, 9.838, 23.218], [6.174, 7.174, 22.115], [6.172, 3.289, 23.576], [2.906, 1.308, 17.416], [0.907, 1.573, 17.912], [2.608, 4.365, 20.116], [4.424, 6.056, 21.818], [2.673, 8.544, 23.589], [1.003, 1.878, 14.052], [8.546, 2.278, 12.469], [7.319, 6.701, 13.63], [7.323, 7.081, 11.307], [5.326, 4.474, 16.451], [5.866, 5.512, 10.745], [3.172, 1.894, 15.513], [10.444, 9.775, 12.706], [7.718, 7.587, 17.594], [0.839, 8.178, 14.493], [2.338, 7.052, 13.019], [4.723, 0.228, 14.13], [8.344, 10.432, 13.877], [9.719, 4.207, 12.032], [7.25, 3.38, 15.7], [8.536, 10.229, 18.27]]}, "structure_after_r2SCAN": {"cell_angstrom": [10.5, 10.5, 29.0], "elements": "Si O O O O O Si Si Si O O Si O O O O Si O Si O O Si Si O O O Si O O Si O O Si Si O Si O Si O O Si Si Si O O O O O Si O O O O O O O O O Si O O O Si O Si O Si O O O Si O Hf Hf Hf O O O O O O O O O O O O Hf Hf Hf O O Hf Hf Hf O Hf Hf O Hf Hf O O O O O Hf O O O Hf Hf O Hf O O O Hf O Hf O O O O O O O O Hf O O O O O O Hf Hf Hf O Hf O O O O Sr O Ca O O Ca O O O Sr O Sr Sr Ca Ca O", "tags": "1110001011101001010110000001010001111000110010010101001010110110100101012222112221122111111211222121212111221111211122122111122222122121222111221111111111111111", "positions_angstrom": [[9.011, 6.991, 11.069], [9.0, 5.551, 10.018], [4.127, 9.391, 11.888], [1.648, 9.165, 5.734], [3.771, 7.743, 5.357], [7.476, 1.032, 5.998], [8.629, 7.278, 16.093], [8.667, 5.42, 8.411], [7.154, 3.131, 12.61], [3.278, 9.207, 15.341], [6.231, 2.398, 13.684], [5.131, 8.196, 6.144], [5.757, 0.889, 10.509], [7.151, 5.95, 8.291], [3.136, 3.356, 7.3], [9.781, 8.279, 10.45], [9.757, 3.975, 6.388], [6.323, 3.266, 11.095], [4.71, 3.02, 7.272], [3.704, 2.596, 10.988], [2.045, 4.215, 9.527], [0.182, 9.459, 6.35], [2.316, 7.725, 6.053], [6.136, 0.165, 8.02], [9.752, 8.157, 6.013], [8.655, 4.036, 7.577], [6.038, 0.501, 6.46], [1.677, 9.336, 10.71], [9.465, 2.635, 5.583], [2.638, 3.87, 11.046], [4.958, 1.707, 6.334], [1.26, 6.576, 5.634], [10.224, 6.617, 6.198], [3.214, 9.147, 10.564], [4.12, 5.305, 13.966], [5.184, 2.374, 10.376], [8.671, 8.311, 14.875], [5.891, 5.716, 7.302], [1.317, 1.88, 8.601], [0.708, 3.971, 7.105], [5.444, 10.221, 9.42], [3.652, 6.224, 12.736], [0.189, 0.71, 8.76], [9.818, 6.382, 7.77], [6.485, 9.218, 12.976], [0.458, 9.828, 7.926], [9.933, 0.17, 5.635], [3.8, 10.158, 9.403], [9.016, 1.282, 6.351], [1.431, 3.494, 11.995], [6.062, 6.858, 6.128], [10.264, 0.389, 10.262], [9.345, 1.273, 7.972], [4.539, 5.926, 8.193], [3.537, 7.627, 10.006], [2.402, 7.455, 7.663], [7.38, 4.733, 12.79], [9.585, 5.311, 5.46], [0.125, 9.524, 11.114], [3.606, 5.145, 11.422], [4.741, 8.423, 7.714], [5.975, 8.895, 10.193], [4.264, 9.182, 16.588], [5.104, 2.772, 8.816], [5.63, 8.583, 11.805], [5.697, 9.625, 5.637], [1.774, 3.389, 8.171], [9.654, 6.488, 12.432], [5.662, 4.224, 6.702], [5.108, 7.043, 12.246], [3.788, 7.325, 8.47], [3.592, 9.961, 17.912], [4.598, 4.772, 23.054], [8.098, 10.025, 23.072], [6.348, 2.108, 21.958], [8.098, 0.993, 21.68], [3.056, 7.55, 19.71], [6.248, 10.05, 19.144], [6.35, 8.73, 23.442], [4.599, 3.519, 21.47], [8.102, 8.774, 21.487], [3.041, 3.532, 17.637], [7.576, 6.055, 15.724], [6.346, 5.919, 23.487], [6.345, 0.674, 23.494], [2.548, 5.867, 16.58], [6.343, 2.663, 19.895], [3.574, 4.325, 15.644], [4.738, 8.754, 19.409], [6.271, 6.155, 17.524], [6.336, 7.533, 19.7], [4.598, 0.992, 21.672], [0.512, 4.891, 16.378], [1.274, 3.207, 19.352], [4.598, 10.026, 23.069], [1.098, 0.993, 21.673], [1.098, 4.774, 23.06], [8.08, 3.531, 19.408], [4.6, 8.772, 21.486], [6.71, 0.741, 17.569], [8.097, 4.772, 23.058], [7.647, 5.156, 18.468], [2.848, 0.676, 23.49], [7.88, 2.439, 17.797], [1.613, 4.178, 14.903], [9.769, 3.343, 16.105], [2.85, 7.362, 21.967], [9.845, 3.48, 23.433], [9.864, 2.616, 19.776], [5.574, 10.099, 16.216], [4.504, 3.416, 19.331], [2.781, 5.927, 18.62], [9.851, 8.732, 23.443], [8.194, 8.712, 19.299], [0.788, 4.903, 18.364], [10.491, 0.439, 15.41], [8.099, 6.248, 21.674], [9.847, 2.111, 21.962], [7.809, 1.106, 15.838], [9.85, 7.363, 21.968], [2.85, 5.921, 23.487], [5.024, 1.932, 17.822], [10.152, 6.668, 16.152], [9.651, 7.653, 19.837], [2.965, 2.013, 19.726], [2.849, 3.48, 23.425], [1.094, 3.52, 21.476], [9.849, 0.675, 23.494], [2.848, 2.109, 21.956], [8.098, 3.52, 21.472], [4.766, 5.366, 18.71], [9.848, 5.92, 23.488], [1.1, 6.245, 21.674], [4.809, 7.822, 17.369], [1.099, 8.771, 21.486], [9.656, 1.319, 16.918], [1.098, 10.027, 23.068], [6.349, 7.363, 21.966], [6.347, 3.478, 23.427], [3.076, 1.476, 17.345], [1.074, 1.757, 17.772], [2.773, 4.545, 19.982], [4.6, 6.245, 21.669], [2.848, 8.733, 23.44], [1.15, 2.032, 14.066], [8.623, 2.457, 12.513], [7.395, 6.897, 13.577], [7.442, 7.234, 11.261], [5.466, 4.672, 16.334], [6.116, 5.519, 10.874], [3.316, 2.049, 15.425], [10.482, 9.769, 12.663], [7.873, 7.763, 17.46], [0.997, 8.314, 14.458], [2.419, 7.164, 12.883], [4.828, 0.422, 14.037], [8.46, 10.544, 13.828], [9.839, 4.316, 12.066], [7.385, 3.512, 15.69], [8.702, 10.403, 18.159]]}, "run_times": ["melt and quench of 2 cells with the learned potential PET-MAD, 64 runs (160 atoms): 1,929 to 5,325 s each on 4 vCPUs (AMD EPYC, Intel Xeon).", "r²SCAN relaxation, 127 runs (160 atoms): 106 to 887 s each on 16 vCPUs (AMD EPYC, Intel Xeon).", "HSE06 single point, 4 runs (160 atoms): 398 to 723 s each on 16 vCPUs (AMD EPYC, Intel Xeon)."]}